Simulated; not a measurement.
{"formula": "KSbO2", "space_group": "C2/c", "property": "lattice thermal conductivity", "of": {"temperature_K": 300}, "method": {"name": "the phonons' Boltzmann equation with three-phonon, four-phonon and isotope scattering, and wave-like tunnelling between branches, on forces from r²SCAN", "program": "The DFT code, phono3py 4.13 and FourPhonon 1.3, with our own scripts for the force constants", "known_error": "In our test of r²SCAN near 300 K on 7 crystals with such strongly damped phonons, it was typically a factor of 1.4 from the measured value, and mostly too low."}, "notes": ["The crystal is taken as perfectly ordered, and any mixing of its elements on one kind of site, as in a solid solution, would usually lower the conductivity, and greatly if their masses differ widely.", "The conductivity is a mean over directions, for the perfect lattice as it is at 0 K, whether or not that survives to this temperature.", "The force constants were fitted to the forces in 178 randomly displaced supercells, with Born charges found by perturbation theory with r²SCAN.", "The strongest bonds set the cubic forces' share, which says little of a loosely held atom.", "The carriers' medians are weighted by the heat that each mode carries, and that of the free path needn't be the product of the other two. These medians follow whichever modes still carry the heat, so more scattering can raise them.", "The carriers' speed along a direction is only its part that way, and the figures that name no direction are of the mean.", "Branches are counted from the lowest at each wavevector.", "The phonons' mesh has 1,386 wavevectors, and a listed mode's share of the heat is that of all its equivalent wavevectors together. The modes nearest Γ also stand for the longer waves that the mesh misses, so their shares, and those of the lowest frequencies, depend on the mesh.", "Tunnelling between branches is in the conductivity, and is left out of the shares of the heat and of the medians.", "Wavevectors q are in the reciprocal axes of the conventional cell. After ≡ comes the shortest equivalent one.", "The values leave out spin–orbit coupling.", "The remaining notes are on the crystal's structure and ground state.", "The gap in r²SCAN is typically 20 to 30% too narrow, by our tests."], "caution": "Some of these results are doubtful; see the notes after them.", "structure": {"cell": {"a": 7.879, "b": 8.325, "c": 5.598, "beta": 124.81}, "sites": [["K", "4e", 0, 0.1345, 0.25], ["Sb", "4e", 0, 0.5978, 0.25], ["O", "8f", 0.1811, 0.4488, 0.219]], "relaxed_in": "r²SCAN", "starting_structure": "a calculated one from the Materials Project"}, "values": {"conductivity_W_per_m_K": 2.0, "conductivity_by_axis_W_per_m_K": {"a": 1.9, "b": 0.82, "c": 3.4}, "principal_conductivities_W_per_m_K": [0.82, 1.6, 3.5], "isotopically_pure_conductivity_W_per_m_K": 2.0, "conductivity_in_100_nm_grains_W_per_m_K": 1.5, "conductivity_by_axis_within_one_100_nm_grain_W_per_m_K": {"a": 1.5, "b": 0.63, "c": 2.7}, "frequency_below_which_heat_is_carried_in_100_nm_grains_cm-1": {"50%": 51, "90%": 370}, "percent_of_heat_by_the_lowest_three_branches_in_100_nm_grains": 65, "lattice_thermal_diffusivity_mm2_per_s": 1.1, "isochoric_heat_capacity_MJ_per_m3_K": 1.86, "heat_carriers": {"median_free_path_nm": 16, "median_speed_km_per_s": 2.3, "median_lifetime_ps": 7.1, "percent_of_heat_capacity_that_carries_half_the_heat": 1.0}, "heat_carriers_along_the_best_direction": {"median_speed_km_per_s": 2.2, "median_lifetime_ps": 6.4, "percent_of_heat_capacity_that_carries_half_the_heat": 0.75}, "heat_carriers_along_the_worst_direction": {"median_speed_km_per_s": 1.3, "median_lifetime_ps": 8.0, "percent_of_heat_capacity_that_carries_half_the_heat": 0.37}, "frequency_below_which_heat_is_carried_cm-1": {"50%": 41, "90%": 330}, "percent_of_heat_by_frequency_cm-1": {"0 to 50": 59, "50 to 100": 16, "100 to 150": 4, "150 to 200": 3, "200 to 250": 2, "250 to 300": 3, "300 to 350": 4, "350 to 400": 2, "400 to 450": 2, "over 450": 5}, "percent_of_heat_by_branch": {"1": 21, "2": 23, "3": 29, "4": 1, "5": 1, "6": 1, "7 to 24": 24}, "modes_that_carry_the_most_heat": [{"branch": 3, "at": "q = (1/9, 0, −1/11)", "equivalent_wavevectors": 2, "frequency_cm-1": 29, "speed_km_per_s": 5.1, "lifetime_ps": 34, "percent_of_heat": 3.5}, {"branch": 3, "at": "q = (1/9, 0, 0)", "equivalent_wavevectors": 2, "frequency_cm-1": 24, "speed_km_per_s": 4.2, "lifetime_ps": 36, "percent_of_heat": 2.6}, {"branch": 3, "at": "q = (1/9, 1/7, −1/11)", "equivalent_wavevectors": 4, "frequency_cm-1": 33, "speed_km_per_s": 4.5, "lifetime_ps": 17, "percent_of_heat": 2.5}, {"branch": 3, "at": "q = (0, 0, 1/11)", "equivalent_wavevectors": 2, "frequency_cm-1": 33, "speed_km_per_s": 4.9, "lifetime_ps": 23, "percent_of_heat": 2.2}, {"branch": 3, "at": "q = (1/9, 1/7, 0)", "equivalent_wavevectors": 4, "frequency_cm-1": 28, "speed_km_per_s": 3.8, "lifetime_ps": 19, "percent_of_heat": 2.0}, {"branch": 3, "at": "q = (0, 1/7, 1/11)", "equivalent_wavevectors": 4, "frequency_cm-1": 36, "speed_km_per_s": 4.4, "lifetime_ps": 15, "percent_of_heat": 1.9}, {"branch": 2, "at": "q = (0, 0, 1/11)", "equivalent_wavevectors": 2, "frequency_cm-1": 20, "speed_km_per_s": 3.0, "lifetime_ps": 40, "percent_of_heat": 1.5}, {"branch": 3, "at": "q = (0, 1/7, 0)", "equivalent_wavevectors": 2, "frequency_cm-1": 14, "speed_km_per_s": 2.4, "lifetime_ps": 59, "percent_of_heat": 1.4}], "heat_capacity_weighted_anharmonic_linewidth_percent_of_frequency": 4.8, "cubic_forces_at_classical_thermal_displacements_percent_of_harmonic": 18, "four_phonon_percent_of_heat_carrying_phonons_scattering": 15, "tunnelling_percent_of_conductivity": 9}, "ground_state": {"method": "r²SCAN", "program": "dft", "energy_above_hull_meV_per_atom": 0, "magnetic_order": "none"}, "notes_on_the_results": {"notes": ["The direction of the lowest principal value lies along b.", "The conductivity would be 18% higher without four-phonon scattering, and 1% lower in the relaxation-time approximation.", "Our own correction for the longest sound waves, which phono3py's mesh samples poorly, gives 11% of the conductivity.", "The grains' walls are taken to scatter every phonon. The conductivity in grains includes 0.18 W/(m K) of tunnelling, which was calculated again with the walls' scattering added to the modes' widths. The values by axis within one grain include tunnelling.", "Tunnelling isn't calculated again for the mean values without four-phonon scattering and with one isotope of each element, but is held at 0.18 W/(m K).", "By the fitted force constants, the lowest optical mode at Γ is 69 cm⁻¹, with 75% of its kinetic energy on Sb and 24% on O; and the lowest mode of the waves that double the cell, at the zone-boundary point q = (1, 0, 0) ≡ (0, 1, 0), is 38 cm⁻¹, with 67% of its kinetic energy on Sb, 17% on O and 16% on K. Under 40 cm⁻¹ the fit can be off by tens of cm⁻¹, and can hide a weak instability. A mode can be low because its atoms are heavy, so these shares needn't show which atom is held most loosely.", "At 300 K its phonons are strongly damped. Heat then also shifts their frequencies, which is left out, and can change the value by a third or more.", "A separate calculation of its harmonic spectrum, by frozen waves, found no imaginary mode at its own wavevectors.", "The remaining notes are on the crystal's structure and ground state.", "Learned potentials relaxed some other structures of this formula and put them higher, and DFT didn't calculate them, so one may still be lower."]}, "run_times": {"this_property": ["Drawing of randomly displaced supercells: 2 s on 4 vCPUs (AMD EPYC).", "r²SCAN single point, 180 runs: from 6 s (24 atoms, 4 k-points) to 28 s (40 atoms, 9 k-points) on 4 vCPUs (AMD EPYC), summing to 49 min.", "r²SCAN single point, 2 runs (40 atoms, 12 k-points): 14 to 15 s each on 16 vCPUs (AMD EPYC).", "r²SCAN DFPT permittivity and Born charges with their ground state (8 atoms, 100 k-points, further k-points of its own for the field's response): 12 s on 16 vCPUs (AMD EPYC).", "phono3py and FourPhonon, phonon Boltzmann transport with three-phonon scattering and randomly sampled four-phonon processes, after a fit of force constants to given forces (8 atoms, 1,386 three-phonon q-points): 7.3 min on 16 vCPUs (AMD EPYC).", "Together these used 5.4 vCPU-hours."]}}